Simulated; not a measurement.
{"formula": "Nb5Te8", "space_group": "C2/m", "property": "band gap", "method": {"name": "HSE06, without phonons or spin–orbit coupling", "program": "dft", "known_error": "In our tests HSE06 left no gap in two magnets that are measured to have one of about 1 eV or more."}, "notes": ["The calculation keeps the crystal's symmetry, so it could miss a gap that needs orbitals or charges to order, or atoms to pair.", "Spin–orbit coupling, which is left out, can open a gap in a partly filled 4d or 5d shell.", "The remaining notes are on the crystal's structure and ground state.", "r²SCAN+rVV10 can give a metal moments that are too large, or that the real one lacks, and can choose the wrong order."], "caution": "The crystal's structure or ground state is in some doubt; see the notes after the results.", "structure": {"cell": {"a": 13.298, "b": 7.754, "c": 9.219, "beta": 134.77}, "sites": [["Nb", "2a", 0, 0, 0], ["Nb", "4h", 0, 0.3096, 0.5], ["Nb", "4i", 0.2872, 0, 0.0667], ["Te", "4i", 0.013, 0, 0.3213], ["Te", "4i", 0.4239, 0, 0.6602], ["Te", "8j", 0.2067, 0.2595, 0.1728]], "relaxed_in": "r²SCAN+rVV10", "starting_structure": "a guess, made by putting other elements into another crystal's structure, and relaxing or resizing it with learned potentials"}, "values": {"band_gap_eV": 0.0}, "ground_state": {"method": "r²SCAN+rVV10", "program": "dft", "energy_above_hull_meV_per_atom": 22, "band_gap_eV": 0.0, "band_gap_with_spin_orbit_eV": 0.0, "magnetic_order": "ferromagnetic", "kind_of_order_is_decided_in_this_method": false}, "notes_on_the_results": {"notes": ["Neither spin has a gap at the Fermi level in HSE06.", "The remaining notes are on the crystal's structure and ground state.", "The magnetic order is undecided, since the lowest states are too close to rank with confidence."]}, "run_times": {"this_property": ["HSE06 single point with band energies (13 atoms, 45 k-points, bands at 11 k-points, spin-polarised): 1.8 min on 16 vCPUs (AMD EPYC).", "PBEsol+U single point, 7 runs (13 atoms, 2×2×2 k-mesh, spin-polarised): 9 to 16 s each on 4 vCPUs (AMD EPYC), summing to 83 s.", "PBEsol+U search for the lowest filling of the orbitals (13 atoms, 2×2×2 k-mesh, spin-polarised, light settings): 3.6 min on 4 vCPUs (AMD EPYC).", "HSE06 single point (13 atoms, 45 k-points, spin-polarised): 71 s on 16 vCPUs (AMD EPYC).", "Together these used 67 vCPU-minutes."]}}